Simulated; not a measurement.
{"formula": "CeFe4P12", "space_group": "Im-3", "property": "point defect", "of": {"defect": "S on P's site"}, "method": {"name": "r²SCAN supercell at one k-point, searched from several starting structures in PBEsol, corrected for its size, and set against HSE06's band edges", "program": "VASP 6.6.1, with our DFT code for the band edges and the permittivity, and pydefect 0.10.1 for the correction"}, "notes": ["Charges from +1 to −1 were calculated, in a supercell of 68 atoms whose images lie 11.0 Å apart. There, at one mean-value k-point, away from Γ, VASP relaxed ten defect structures with PBEsol, and then, with r²SCAN, the best at each charge that the defect held. A relaxation stops, often at its first step in the second functional, once it is predicted to gain under 4 meV more in the first or 8 meV in the second, and that gain is counted. One that runs out of steps may have up to 50 meV left. The size correction (after Kumagai and Oba) uses a static permittivity of 38.", "Only the nearest neighbours are listed, so longer bonds may be left out. HSE06 may make the gap of a non-magnetic compound of Fe far too wide, as it does pyrite's by over 1 eV, so levels may lie nearer one edge or both than is given. The edges' error also passes into the formation energies of charged states, and of those with a shallow or localised carrier.", "The remaining notes are on the crystal's structure and ground state.", "r²SCAN leaves the 4f electron of trivalent Ce at the Fermi level, which can make an insulator a metal. A partly filled 4f shell has several states in r²SCAN, and a calculation can end in one that is up to 0.1 eV per atom above the lowest."], "caution": "Some of these results are doubtful; see the notes after them.", "values": {"host_band_gap_eV": 1.15, "stable_charges": [1, 0], "further_charges_may_be_stable": true, "transition_levels": [{"charges": "+1/0", "above_valence_band_eV": null, "below_conduction_band_eV": null}], "formation_energy_with_fermi_level_at_valence_band_top_eV": {"+1": 0.6, "0": null}, "formation_energy_with_fermi_level_in_mid_gap_eV": 1.17, "growth_for_these_energies": {"favours_the_defect": "most", "chemical_potentials_from_elements_at_0_K_eV": {"S": -1.38, "P": -0.23}, "in_equilibrium_with": ["solid FeP₂ from the Materials Project", "solid FeP₄ from the Materials Project", "solid Ce₂S₃ from the Materials Project"]}}, "structure": {"cell": {"a": 7.761}, "sites": [["Ce", "2a", 0, 0, 0], ["Fe", "8c", 0.25, 0.25, 0.25], ["P", "24g", 0, 0.151, 0.3513]], "relaxed_in": "r²SCAN", "starting_structure": "a calculated one from the Materials Project"}, "ground_state": {"method": "r²SCAN", "program": "our DFT code", "energy_above_hull_meV_per_atom": 0, "magnetic_order": "none"}, "notes_on_the_results": {"notes": ["Aligned by the mean electrostatic potential, HSE06's valence-band top lies 0.43 eV below r²SCAN's, and its conduction-band bottom 0.16 eV above r²SCAN's, whose gap is 0.56 eV with the supercell's settings. Unless it is said below, a deep level stays put while those edges move, so its depth changes by that edge's shift.", "The level (+1/0) isn't settled: at a charge of 0, no state was found that holds its electron, but with a calculated band mass of 20 free-electron masses that would be bound too tightly for a hydrogen-like model. It isn't known whether the defect can turn negative.", "At a charge of +1, it has 2 Fe at 2.20 Å and 2 P at 2.37 to 2.42 Å, where P had 2 Fe at 2.23 Å and 2 P at 2.31 to 2.34 Å.", "Much of the conduction-band bottom lies on Ce, whose 4f levels r²SCAN misplaces, so the defect's levels are less sure than usual. At a charge of −1 the extra electrons spread widely from each of the search's usual starting structures that settled in PBEsol, whose conduction band lies too low. A DX centre isn't ruled out.", "These further numbers aren't settled. With a calculated band mass of 20 free-electron masses, a hydrogen-like model would bind the electron at a charge of 0 by roughly 0.19 eV, though it doesn't hold for so tight an orbit.", "These numbers aren't settled, and are only for information. With the Fermi level at the valence-band top, the formation energy came out at 1.69 eV or less at a charge of 0. A bound isn't a run's energy, but that of the next charge with a weakly bound carrier added.", "With the Fermi level at the valence-band top, the formation energy is 2.95 eV at a charge of −1. By these runs that charge is never stable, and in a larger cell the defect may not keep it.", "The remaining notes are on the crystal's structure and ground state.", "At its size, the gap in r²SCAN is typically 20 to 40% too narrow, by our tests, and can be under half the real one."], "on_the_method": {"known_error": "Twenty donors' levels were 0.15 eV from measured ones on average, but the seven deeper than 0.1 eV were 0.4 off and the worst 1.4; formation energies were 0.5 eV off for Schottky and Frenkel pairs, nearly all in halides, and a like calculation of neutral oxygen vacancies was 0.8 eV off."}}, "run_times": {"this_property": ["Our DFT code, r²SCAN single point (17 atoms, 4×4×4 k-mesh): 22 s on 4 vCPUs (Intel Xeon Platinum 8175M).", "Our DFT code, HSE06 single point with band energies (17 atoms, 4×4×4 k-mesh, bands at 1 k-point): 54 s on 16 vCPUs (Intel Xeon).", "Our DFT code, r²SCAN single point with band energies (17 atoms, 5×5×5 k-mesh, bands at 4 k-points): 10 s on 4 vCPUs (Intel Xeon).", "Our DFT code, r²SCAN DFPT Γ-point phonons, permittivity and Born charges with their ground state (17 atoms, 6×6×6 k-mesh, 8×8×8 k-mesh for the field's response in a reduced basis): 9.9 min on 16 vCPUs (AMD EPYC).", "pydefect, finite-size charge corrections, 13 runs: 2 to 3 s each on 4 vCPUs (AMD EPYC), summing to 32 s.", "Its runs, timed or not, include those on the perfect crystal, and any on an element, but not those behind its hull of competing phases."]}}